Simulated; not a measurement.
{"formula": "VNi6Ge", "space_group": "P4/mmm", "property": "orbital make-up of the electronic states", "method": {"name": "r²SCAN, with Löwdin's projections of the states", "program": "our DFT code", "known_error": "In our tests on 61 crystals, our DFT code and VASP agreed within 0.05 eV on a centre and 1 point on a share nine times in ten, but another choice of orbitals often changes a share by 10 to 60% of itself, and typically moves a centre by 0.1 eV, or by 0.3 for an early metal's d and 0.7 for a metal's p."}, "notes": ["Our DFT code projects the states on free atoms' orbitals, made orthogonal by Löwdin's method, and our own script averages over energy, so counts and shares are approximate.", "A shell's centre is the mean energy of the middle 80% of its filled states, over all its element's atoms, and its marks are the means around their 10% and 90% points. Its count includes its share of the bonds, so a formally empty shell has one too.", "Energies are from the Fermi level, and states are counted down to −12 eV, or −17 for V 3d, Ge 4s and Ge 4p. A shell may have gaps between its marks, so its centre is a mean and needn't be a level. Weight in a distant band can pull a mark far out, and the centre too.", "Densities of states are of both spins, and are converged to about 5%, except beside narrow peaks and in dips. Those at the Fermi level are averaged over about 0.1 eV, so beside a steep edge they take in its tail.", "The rest of the states lies in shells that aren't named, such as most elements' outer s, or in no orbital, as between the atoms. Most metals' empty p shells aren't projected on, so their neighbours' counts and shares take in part of that weight."], "caution": "The crystal's structure or ground state is in some doubt; see the notes after the results.", "values": {"filled_shells": {"V 3d": {"electrons_per_atom": 3.9, "centre_eV": -3.08, "lower_mark_eV": -5.0, "upper_mark_eV": -1.0}, "Ni 3d": {"electrons_per_atom": 8.9, "centre_eV": -2.43, "lower_mark_eV": -4.3, "upper_mark_eV": -0.9}, "Ge 4s": {"electrons_per_atom": 1.5, "centre_eV": -10.13, "lower_mark_eV": -12.0, "upper_mark_eV": -4.1}, "Ge 4p": {"electrons_per_atom": 3.2, "centre_eV": -5.1, "lower_mark_eV": -7.5, "upper_mark_eV": -1.9}}, "states_at_the_fermi_level_per_eV_per_atom": 0.65, "mean_states_per_eV_per_atom_in_ranges_from_the_fermi_level": {"−1.5 to 0 eV": 1.17, "−0.3 to 0 eV": 0.37, "0 to 0.3 eV": 0.96, "0 to 1.5 eV": 0.87}, "shares_at_the_fermi_level_percent": {"Ni 3d": 58, "V 3d": 29, "Ge 4p": 9, "the rest": 4}, "states_at_the_fermi_level_per_eV_per_atom_of_its_element": {"V 3d": 1.5, "Ni 3d": 0.5, "Ge 4s": 0.009, "Ge 4p": 0.48}}, "structure": {"cell": {"a": 3.525, "c": 7.048}, "sites": [["V", "1a", 0, 0, 0], ["Ni", "1c", 0.5, 0.5, 0], ["Ni", "1d", 0.5, 0.5, 0.5], ["Ni", "4i", 0, 0.5, 0.2446], ["Ge", "1b", 0, 0, 0.5]], "relaxed_in": "r²SCAN", "starting_structure": "a calculated one, made by putting other elements into a structure from the Materials Project or the Crystallography Open Database and relaxing it with the learned potential PET-OMat"}, "ground_state": {"method": "r²SCAN", "program": "our DFT code", "energy_above_hull_meV_per_atom": 12, "magnetic_order": "ferromagnetic", "kind_of_order_is_decided_in_this_method": false}, "notes_on_the_results": {"notes": ["Within 1.5 eV of the Fermi level the density of states, per eV and atom and averaged over about 0.1 eV, is highest (2.81) at the lower end of that range. Within 1.5 eV of the Fermi level it is lowest (0.30) at −0.20 eV.", "The remaining notes are on the crystal's structure and ground state.", "The magnetic order is undecided, since the lowest states are too close to rank with confidence. DFT often gives a metal weak moments that the real one lacks, so this one's may not be real."]}, "run_times": {"this_property": ["Our DFT code, r²SCAN single point with density of states, 3 runs (8 atoms, 3,610-point k-mesh for the density of states, spin-polarised): from 51 s (500 k-points) to 1.9 min (1,800 k-points) on 16 vCPUs (AMD EPYC), summing to 3.8 min."]}}